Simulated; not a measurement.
{"formula": "LaAg", "space_group": "Pm-3m", "property": "the elastic constants, and the bulk, shear and Young's moduli", "method": {"name": "small strains, starting from the crystal as relaxed in BLYP", "program": "our DFT code", "run_in": "BLYP", "as_run": ["Our DFT code strained the relaxed crystal, in BLYP."], "in_general": "The cell is strained slightly along each independent direction, its atoms are relaxed, and the elastic constants are read from the stresses, in the ground state's own method and magnetic order. The moduli are Hill's means for a dense polycrystal at 0 K. They say how a perfect crystal gives at first, and nothing of when it yields or breaks. Our DFT code, VASP or ABINIT gives the forces and stresses, and our own scripts fit the constants to them. Outside our DFT code they also relax the atoms, and they correct VASP's stress for its cutoff."}, "notes": ["Our DFT code strained the relaxed crystal, in BLYP."], "structure": {"cell": {"a": 3.91}, "sites": [["La", "1a", 0, 0, 0], ["Ag", "1b", 0.5, 0.5, 0.5]], "relaxed_in": "BLYP", "starting_structure": "a calculated one from the Materials Project"}, "values": {"bulk_modulus_in_GPa": 46, "shear_modulus_in_GPa": 15, "Young's_modulus_in_GPa": 40}, "notes_on_the_results": {"notes": ["Elastic constants in GPa (atoms relaxed under strains of about 2%): C₁₁ = 60.9, C₁₂ = 38.1, C₄₄ = 17.4.", "A polycrystal, by Hill's mean: bulk modulus 45.7 GPa, shear modulus 14.7 GPa, Young's modulus 39.8 GPa, Poisson's ratio 0.35."]}, "run_times": {"this_calculation": ["Our DFT code, BLYP relaxation in a fixed cell for the elastic constants, 2 runs (2 atoms, 21×21×21 k-mesh, 1 step): 4 to 8 s each on 16 vCPUs (AMD EPYC)."]}}